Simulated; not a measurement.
{"formula": "Rb3PaO4", "space_group": "Cmmm", "property": "electric field gradients and quadrupole couplings", "method": {"name": "r²SCAN", "program": "dft", "known_error": "In our tests on 74 crystals, 83 quadrupole couplings of various elements lay typically 10% from the measured ones, and within 25% four times in five, though small ones can be far off."}, "notes": ["The gradients are for atoms at rest. Vzz is the tensor's principal value of largest size. A coupling is the size of eQVzz/h, for the isotope's tabulated quadrupole moment Q (Stone, IAEA, INDC(NDS)-0833, 2021). A site's number counts its element's sites in the structure's order. The gradients are calculated with harder PAW data than usual, which can change the gradients at elements other than Pa by about a tenth.", "Spin–orbit coupling is left out, which can move the gradients at and beside Pa. In our tests it moved some heavy elements' by next to nothing, and Bi's in Bi₂Se₃ by over half.", "The remaining notes are on the crystal's structure and ground state.", "Few compounds of Pa have been made, so a missing competing phase is likelier than usual.", "Where empty 5f levels set the gap, that in r²SCAN can be far narrower than a hybrid functional's, and we haven't tested it against measurement.", "With spin–orbit coupling a gap in r²SCAN is usually too narrow, so it needn't be nearer the real one than the gap without."], "caution": "Some of these results are doubtful; see the notes after them.", "structure": {"cell": {"a": 7.66, "b": 11.605, "c": 3.668}, "sites": [["Rb", "2a", 0, 0, 0], ["Rb", "4f", 0.25, 0.25, 0.5], ["Pa", "2b", 0.5, 0, 0], ["O", "4h", 0.3088, 0, 0.5], ["O", "4i", 0, 0.3253, 0]], "relaxed_in": "r²SCAN", "starting_structure": "a calculated one from the Alexandria database"}, "values": {"sites": {"Rb1": {"Vzz_1e21_V_per_m2": -9.67, "asymmetry": 0.88, "isotope": "87Rb", "quadrupole_coupling_size_MHz": 31.2, "highest_NQR_line_MHz": 17.5}, "Rb2": {"Vzz_1e21_V_per_m2": -13.3, "asymmetry": 0.87, "isotope": "87Rb", "quadrupole_coupling_size_MHz": 42.9, "highest_NQR_line_MHz": 24.0}, "Pa": {"Vzz_1e21_V_per_m2": 51.8, "asymmetry": 0.25, "Vzz_axis": "along a"}, "O1": {"Vzz_1e21_V_per_m2": -2.8, "asymmetry": 0.18, "isotope": "17O", "quadrupole_coupling_size_MHz": 1.73, "highest_NQR_line_MHz": 0.516}, "O2": {"Vzz_1e21_V_per_m2": -1.25, "asymmetry": 0.34, "isotope": "17O", "quadrupole_coupling_size_MHz": 0.776, "highest_NQR_line_MHz": 0.228}}}, "ground_state": {"method": "r²SCAN", "program": "dft", "energy_above_hull_meV_per_atom": 36, "magnetic_order": "none"}, "notes_on_the_results": {"notes": ["Where the asymmetry is near 1, Vzz's sign and axis say little.", "The remaining notes are on the crystal's structure and ground state.", "The crystal lies 36 meV per atom above another structure of this formula, one built by analogy with a form of Rb₃PuO₄, in space group P2/c."]}, "run_times": {"this_property": ["r²SCAN single point with electric field gradients (8 atoms, 250 k-points, 800 eV cutoff): 1.8 min on 4 vCPUs (Intel Xeon)."]}}